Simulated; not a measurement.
{"formula": "PaPuO4", "space_group": "R-3m", "property": "band gap", "method": {"name": "HSE06, without phonons or spin–orbit coupling", "program": "dft", "known_error": "In our tests on four magnetic dioxides of actinides, HSE06 missed the measured gap by 0.3 eV on average."}, "notes": ["Whether the gap is direct is judged in the zone of the magnetic cell, which is twice as large as the crystal's primitive cell and folds its bands.", "HSE06 with spin–orbit coupling isn't set up here for magnets.", "Spin–orbit coupling, which is left out, splits a partly filled f shell, and may change this gap markedly.", "The remaining notes are on the crystal's structure and ground state.", "Few compounds of Pa have been made, so a missing competing phase is likelier than usual.", "A partly filled 5f shell has several states in r²SCAN, and a calculation can end in one that is up to 0.1 eV per atom above the lowest, with another gap and another ranking of the magnetic orders.", "r²SCAN puts the filled 5f levels of plutonium too high and the empty ones too low, so the real gap may be much wider than r²SCAN's, as it was by 1.5 to 2 eV in our tests of three dioxides.", "The ground state's two gaps alone don't show whether spin–orbit coupling has inverted the bands.", "r²SCAN can choose the wrong magnetic order, or give one to a crystal that really has none."], "caution": "The crystal's structure or ground state is in some doubt; see the notes after the results.", "values": {"band_gap_eV": 2.01, "gap_type": "indirect", "least_direct_gap_eV": 2.04, "band_gap_with_spin_orbit_eV": null}, "structure": {"cell": {"a": 3.886, "c": 18.689}, "sites": [["Pa", "3a", 0, 0, 0], ["Pu", "3b", 0, 0, 0.5], ["O", "6c", 0, 0, 0.1173], ["O", "6c", 0, 0, 0.3682]], "relaxed_in": "r²SCAN", "starting_structure": "a calculated one from the Alexandria database"}, "ground_state": {"method": "r²SCAN", "program": "dft", "energy_above_hull_meV_per_atom": 0, "band_gap_eV": 0.43, "band_gap_with_spin_orbit_eV": 0.18, "magnetic_order": "antiferromagnetic"}, "notes_on_the_results": {"notes": ["The remaining notes are on the crystal's structure and ground state.", "The ground state's moments on plutonium are the spins alone, without the orbital moments that spin–orbit coupling brings. The real moments on plutonium, and their order, may be quite different, or they may vanish.", "In its magnetic order, a distortion strains the crystal by up to 0.4%, which is averaged out in the structure that is given."]}, "run_times": {"this_property": ["HSE06 single point with band energies, 2 runs (12 atoms, 48 k-points, bands at 5 k-points, spin-polarised): 5.0 to 21 min each on 16 vCPUs (Intel Xeon).", "PBEsol+U single point, 2 runs (12 atoms, 16 k-points, spin-polarised): 19 to 32 s each on 4 vCPUs (Intel Xeon).", "PBEsol+U search for the lowest filling of the orbitals (12 atoms, 16 k-points, spin-polarised, light settings): 3.3 min on 4 vCPUs (Intel Xeon).", "Together these used 7.3 vCPU-hours."]}}